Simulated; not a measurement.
{"formula": "Y2RuCuC", "space_group": "P4/mmm", "property": "orbital make-up of the electronic states", "method": {"name": "r²SCAN, with Löwdin's projections of the states", "program": "our DFT code", "known_error": "In our tests on 61 crystals, our DFT code and VASP agreed within 0.05 eV on a centre and 1 point on a share nine times in ten, but another choice of orbitals often changes a share by 10 to 60% of itself, and typically moves a centre by 0.1 eV, or by 0.3 for an early metal's d and 0.7 for a metal's p."}, "notes": ["Our DFT code projects the states on free atoms' orbitals, made orthogonal by Löwdin's method, and our own script averages over energy, so counts and shares are approximate.", "A shell's centre is the mean energy of the middle 80% of its filled states, over all its element's atoms, and its marks are the means around their 10% and 90% points. Its count includes its share of the bonds, so a formally empty shell has one too.", "Energies are from the Fermi level, and states are counted down to −12 eV, or −17 for Y 4d and C 2p. A shell may have gaps between its marks, so its centre is a mean and needn't be a level. Weight in a distant band can pull a mark far out, and the centre too.", "Densities of states are of both spins, and are converged to about 5%, except beside narrow peaks and in dips. Those at the Fermi level are averaged over about 0.1 eV, so beside a steep edge they take in its tail.", "The rest of the states lies in shells that aren't named, such as most elements' outer s, or in no orbital, as between the atoms. Most metals' empty p shells aren't projected on, so their neighbours' counts and shares take in part of that weight.", "The d shell of Y is wide enough to take in part of the neighbours' states, so its weight in the filled states and at the Fermi level can be too high."], "structure": {"cell": {"a": 4.929, "c": 3.844}, "sites": [["Y", "2e", 0, 0.5, 0.5], ["Ru", "1a", 0, 0, 0], ["Cu", "1c", 0.5, 0.5, 0], ["C", "1b", 0, 0, 0.5]], "relaxed_in": "r²SCAN", "starting_structure": "a calculated one from the Alexandria database"}, "values": {"filled_shells": {"Y 4d": {"electrons_per_atom": 2.0, "centre_eV": -2.11, "lower_mark_eV": -5.8, "upper_mark_eV": -0.4}, "Ru 4d": {"electrons_per_atom": 7.2, "centre_eV": -2.37, "lower_mark_eV": -5.2, "upper_mark_eV": -0.9}, "Cu 3d": {"electrons_per_atom": 9.7, "centre_eV": -2.57, "lower_mark_eV": -2.9, "upper_mark_eV": -2.0}, "C 2p": {"electrons_per_atom": 3.3, "centre_eV": -3.43, "lower_mark_eV": -5.4, "upper_mark_eV": -0.9}}, "states_at_the_fermi_level_per_eV_per_atom": 0.44, "mean_states_per_eV_per_atom_in_ranges_from_the_fermi_level": {"−1.5 to 0 eV": 0.71, "−0.3 to 0 eV": 0.48, "0 to 0.3 eV": 0.4, "0 to 1.5 eV": 0.44}, "shares_at_the_fermi_level_percent": {"Y 4d": 47, "Ru 4d": 22, "C 2p": 7, "Cu 3d": 5, "the rest": 19}, "states_at_the_fermi_level_per_eV_per_atom_of_its_element": {"Y 4d": 0.51, "Ru 4d": 0.49, "Cu 3d": 0.11, "C 2p": 0.16}}, "ground_state": {"method": "r²SCAN", "program": "our DFT code", "energy_above_hull_meV_per_atom": 17, "magnetic_order": "none"}, "notes_on_the_results": {"notes": ["Within 1.5 eV of the Fermi level the density of states, per eV and atom and averaged over about 0.1 eV, is highest (1.59) at the lower end of that range. Within 1.5 eV of the Fermi level it is lowest (0.27) at +0.65 eV."]}, "run_times": {"this_property": ["Our DFT code, r²SCAN single point with density of states (5 atoms, 441 k-points, 2,873-point k-mesh for the density of states): 16 s on 4 vCPUs (AMD EPYC)."]}}